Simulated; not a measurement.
{"formula": "NbV5Mo2", "space_group": "I4/mmm", "property": "relaxed structure and formation energy", "method": {"name": "r²SCAN", "program": "dft", "known_error": "On magnetic metals in our tests, it missed measured formation enthalpies by 0.08 eV per atom and volumes by 2% on average. Its competing phases and elements may have used any of our builds. Put on one zero, their energies agreed within 0.13 meV per atom in nine of ten, but about one magnetic run in fifty ended in another state."}, "notes": ["A learned potential took the relaxation's first steps, and DFT finished it. No distortion of lower symmetry was looked for, except any that an order of spins or orbitals brings, so the crystal may be unstable against one.", "The hull is built from a list of measured and predicted phases of these elements, in the same method. Most of those were relaxed by a learned potential and then loosely by DFT, which in a few left the potential's cell as it was.", "In our tests the cohesive energies of 22 transition metals missed by 0.4 eV per atom on average, and a compound carries its elements' errors in proportion.", "The states at the Fermi level are averaged over about 0.1 eV.", "A label such as V1 counts that element's sites, in the structure's order.", "The formation energy is relative to bcc Nb, bcc V and bcc Mo.", "Our list of phases has no other structure of this formula, so none was compared.", "r²SCAN can give a metal moments that are too large, or that the real one lacks, and can choose the wrong order."], "structure": {"cell": {"a": 6.143, "c": 6.138}, "sites": [["Nb", "2a", 0, 0, 0], ["V", "2b", 0, 0, 0.5], ["V", "8f", 0.25, 0.25, 0.25], ["Mo", "4c", 0, 0.5, 0]], "relaxed_in": "r²SCAN", "before_relaxation": {"source": "a calculated one from the Alexandria database", "space_group": "I4/mmm", "cell": {"a": 6.166, "c": 6.184}, "sites": [["Nb", "2a", 0, 0, 0], ["V", "2b", 0, 0, 0.5], ["V", "8f", 0.25, 0.25, 0.25], ["Mo", "4c", 0, 0.5, 0]]}}, "values": {"formation_energy_eV_per_atom": -0.036, "energy_above_hull_meV_per_atom": 63, "cohesive_energy_eV_per_atom": 5.17, "band_gap_eV": 0.0, "states_at_fermi_level_per_eV_per_atom": 1.01, "unenhanced_sommerfeld_coefficient_mJ_per_K2_per_mol_of_atoms": 2.39, "density_g_per_cm3": 7.74, "volume_Å3_per_atom": 14.48, "magnetic_order": "ferromagnetic", "kind_of_order_is_decided_in_this_method": true, "net_moment_μB_per_formula_unit": 2.2, "dimensions_of_bonding": 3, "is_polar": false, "nearest_neighbours_Å": {"Nb–V": 2.66, "V–Mo": 2.66, "V–V": 2.66}, "neighbours": {"Nb": "10 V (8 at 2.66 and 2 at 3.07 Å) and 4 Mo at 3.07 Å", "V1": "8 V at 2.66 Å, 2 Nb at 3.07 Å and 4 Mo at 3.07 Å", "V2": "2 Nb at 2.66 Å, 8 V (2 at 2.66 and 6 at 3.07 Å) and 4 Mo at 2.66 Å", "Mo": "10 V (8 at 2.66 and 2 at 3.07 Å), 2 Mo at 3.07 Å and 2 Nb at 3.07 Å"}, "lowest_mixture_of_other_formulas": [{"formula": "V3Mo2", "space_group": "R-3m", "share_of_atoms": 0.625, "formation_energy_eV_per_atom": -0.121, "structure_is_by_analogy": true}, {"formula": "NbV2", "space_group": "P6_3/mmc", "share_of_atoms": 0.375, "formation_energy_eV_per_atom": -0.063, "structure_is_by_analogy": true}], "energy_above_that_mixture_meV_per_atom": 63}, "run_times": {"relaxation_and_ground_state": ["The learned potential PET-OMat, first guess at the structure, which DFT may not use (8 atoms): 9 s on 4 vCPUs (Intel Xeon).", "r²SCAN single point, 13 runs: from 4 s (8 atoms, 72 k-points, spin-polarised) to 74 s (16 atoms, 128 k-points, spin-polarised, light settings) on 4 vCPUs, summing to 6.5 min.", "r²SCAN single point (16 atoms, 384 k-points, spin-polarised): 34 s on 16 vCPUs (AMD EPYC).", "r²SCAN relaxation, 3 runs (spin-polarised): from 12 s (8 atoms, 7×7×7 k-mesh, 5 steps) to 71 s (16 atoms, 384 k-points, 5 steps) on 16 vCPUs (AMD EPYC), summing to 99 s.", "r²SCAN single point with band energies (8 atoms, 768 k-points, bands at 197 k-points, spin-polarised): 15 s on 16 vCPUs (AMD EPYC).", "Together these used 66 vCPU-minutes."]}}